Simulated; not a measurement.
{"formula": "SbOF", "space_group": "Pnma", "property": "point defect", "of": {"defect": "Mg on Sb's site"}, "method": {"name": "r²SCAN+rVV10 supercell at one k-point, searched from several starting structures in PBEsol, corrected for its size, and set against HSE06's band edges", "program": "VASP 6.6.1, with our DFT code for the band edges and the permittivity, and pydefect 0.10.1 for the correction", "known_error": "Twenty-four acceptors' levels were 0.26 eV from measured ones on average, and mostly too deep; formation energies were 0.5 eV off for Schottky and Frenkel pairs, nearly all in halides, and a like calculation of neutral oxygen vacancies was 0.8 eV off."}, "notes": ["Charges from +1 to −1 were calculated, in a supercell of 48 atoms whose images lie 9.8 Å apart. There, at one mean-value k-point, away from Γ, VASP relaxed seven defect structures with PBEsol, and then, with r²SCAN+rVV10, the best at each charge that the defect held. A relaxation stops, often at its first step in the second functional, once it is predicted to gain under 4 meV more in the first or 8 meV in the second, and that gain is counted. One that runs out of steps may have up to 50 meV left. The size correction (after Kumagai and Oba) uses a static permittivity of 7 to 44 by axis.", "Only the nearest neighbours are listed, so longer bonds may be left out.", "The remaining notes are on the crystal's structure and ground state.", "The gap in r²SCAN+rVV10 is typically 20 to 30% too narrow, by our tests."], "caution": "Some of these results are doubtful; see the notes after them.", "structure": {"cell": {"a": 8.861, "b": 4.074, "c": 5.36}, "sites": [["Sb", "4c", 0.0718, 0.25, 0.2188], ["O", "4c", 0.4426, 0.25, 0.5891], ["F", "4c", 0.2666, 0.25, 0.0428]], "relaxed_in": "r²SCAN+rVV10", "starting_structure": "a measured one from the Crystallography Open Database"}, "values": {"stable_charges": null, "transition_levels": null, "formation_energy_with_fermi_level_at_valence_band_top_eV": null, "formation_energy_with_fermi_level_in_mid_gap_eV": null}, "ground_state": {"method": "r²SCAN+rVV10", "program": "our DFT code", "energy_above_hull_meV_per_atom": 0, "magnetic_order": "none"}, "notes_on_the_results": {"notes": ["The band edges are HSE06's, by our DFT code, 4.2 eV apart. Aligned by the mean electrostatic potential, HSE06's valence-band top lies 0.38 eV below r²SCAN+rVV10's, and its conduction-band bottom 0.31 eV above r²SCAN+rVV10's, whose gap is 3.50 eV with the supercell's settings. These values leave out spin–orbit coupling, which narrows the ground state's gap by 0.03 eV. Unless it is said below, a deep level stays put while those edges move, so its depth changes by that edge's shift.", "The defect's levels aren't settled, since at a charge of +1 the whole cell rearranged. Started from the same rearrangement, the perfect supercell gains nothing that matters in PBEsol, so the rearrangement is the defect's own, and reaches too far for this cell.", "The study goes on without counting those runs of the defect, so none of the numbers below is settled. As the Fermi level rises through the gap, the defect's charge goes from 0 to −1. (0/−1) lies 0.85 eV above the valence-band top and 3.34 eV below the conduction-band bottom: its hole traps itself on and around one Sb (one with 1 F and 3 O neighbours). That comes from the closed shell's own orbital, counted from the band edge, which avoids the self-interaction that spreads such a carrier. This level moves with that edge, so HSE06's shift is no part of its depth. In our tests a carrier that spreads this far over its neighbours came out 0.2 to 0.3 eV too deep in a cell of the usual size.", "At a charge of −1, it has 1 F at 1.85 Å and 3 O at 1.98 to 2.05 Å, where Sb had 1 F at 1.97 Å and 3 O at 2.01 to 2.16 Å, and lies 0.5 Å off the site. At a charge of 0 the defect has the trapped hole. 35% of its orbital is on one Sb, with 39% in all on two O nearby. The Sb's bond to F, of 1.98 Å, shortens by 0.04 Å, and its 3 bonds to O, of 2.01 to 2.25 Å, shorten by between 0.06 and 0.19 Å. The Sb moves 0.21 Å relative to those neighbours. Another bond of 2.13 Å, between one O and one Sb, lengthens by 0.15 Å.", "Formation energy, not settled: 1.96 eV with the Fermi level in mid-gap (3.21 eV at the valence-band top and −0.13 eV at the conduction-band bottom), under the conditions of growth that favour the defect most, with chemical potentials, counted from the elements at 0 K, of −5.02 eV for Mg and −0.35 eV for Sb, in equilibrium with solid MgF₂ from the Materials Project and solid SbO₂ from the Materials Project. Where the energy is below zero, the defect would form until it had moved the Fermi level.", "At a charge of 0 the defect can capture an electron from the conduction-band bottom, which frees 3.34 eV. Its luminescence isn't settled, since its levels aren't, so these numbers are only for information. The atoms then move, by 4.3 amu^½ Å in mass-weighted distance, and give 1.20 eV to phonons, so the emission peaks at 2.13 eV. Of that relaxation, 0.39 eV is the correction for the cell's size, mostly for the ions' polarisation beyond it. The motion and its forces are only those within the cell. By the forces that set off that motion, the phonons' mean energy is 56 meV, and so the Huang–Rhys factor is 21. That makes the band 0.61 eV wide at half its height in the cold, and 0.69 eV at 300 K. The two states' parabolas cross 0.94 eV up, which is the classical barrier to capture without light. Any error in HSE06's gap passes into these energies.", "At a charge of +1 at least one starting structure didn't settle, or rearranged the whole cell, and is left out.", "These further numbers aren't settled. A state at a charge of +1 isn't counted, since the whole cell rearranged. If it is counted, then by r²SCAN+rVV10's own states, at +1, 0 and −1, without the trapped one, (+1/−1) lies 0.53 eV above the valence-band top."]}, "run_times": {"this_property": ["Our DFT code, r²SCAN single point, 2 runs (12 atoms): 7 s (48 k-points) and 9 s (180 k-points) on 4 vCPUs (AMD EPYC).", "Our DFT code, r²SCAN single point with band energies, 4 runs (12 atoms): from 9 s (48 k-points, bands at 6 k-points) to 19 s (48 k-points, bands at 84 k-points) on 4 vCPUs (AMD EPYC), summing to 52 s.", "Our DFT code, HSE06 single point with band energies (12 atoms, 32 k-points, bands at 3 k-points): 36 s on 16 vCPUs (AMD EPYC).", "Our DFT code, r²SCAN DFPT Γ-point phonons, permittivity and Born charges with their ground state (12 atoms, 48 k-points, further k-points of its own for the field's response): 24 s on 16 vCPUs (AMD EPYC).", "pydefect, finite-size charge corrections, 13 runs: 2 to 3 s each on 4 vCPUs, summing to 31 s.", "Its runs, timed or not, include those on the perfect crystal, and any on an element, but not those behind its hull of competing phases."]}}